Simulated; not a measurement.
{"formula": "Cs2TlYCl6", "space_group": "P2_1/c", "property": "orbital make-up of the electronic states", "method": {"name": "r²SCAN+rVV10, with Löwdin's projections of the states", "program": "our DFT code", "known_error": "In our tests on 61 crystals, our DFT code and VASP agreed within 0.05 eV on a centre and 1 point on a share nine times in ten, but another choice of orbitals often changes a share by 10 to 60% of itself, and typically moves a centre by 0.1 eV, or by 0.3 for an early metal's d and 0.7 for a metal's p."}, "notes": ["Our DFT code projects the states on free atoms' orbitals, made orthogonal by Löwdin's method, and our own script averages over energy, so counts and shares are approximate.", "A shell's centre is the mean energy of the middle 80% of its filled states, over all its element's atoms, and its marks are the means around their 10% and 90% points. Its count includes its share of the bonds, so a formally empty shell has one too.", "Energies are from the valence-band top, and states are counted down to −17 eV. A shell may have gaps between its marks, so its centre is a mean and needn't be a level. Weight in a distant band can pull a mark far out, and the centre too.", "The shares of the highest filled and the lowest empty state are means over any states that are degenerate with them. Those within 0.3 eV can differ, since a flatter band nearby can outweigh that state.", "The rest of the states lies in shells that aren't named, such as most elements' outer s, or in no orbital, as between the atoms. Most metals' empty p shells aren't projected on, so their neighbours' counts and shares take in part of that weight.", "The empty d shell of Cs isn't projected on, so the other atoms' shares take in part of that weight.", "The d shell of Y is wide enough to take in part of the neighbours' states, so its weight in the filled states can be too high.", "These states are calculated without spin–orbit coupling, which would split Cs 5p and Tl 6p.", "The remaining notes are on the crystal's structure and ground state.", "The gap of a halide in r²SCAN+rVV10 is typically 25 to 35% too narrow, by our tests.", "With spin–orbit coupling a gap in r²SCAN+rVV10 is usually too narrow, so it needn't be nearer the real one than the gap without."], "caution": "The crystal's structure or ground state is in some doubt; see the notes after the results.", "values": {"filled_shells": {"Cs 5p": {"electrons_per_atom": 6.0, "centre_eV": -6.58, "lower_mark_eV": -6.6, "upper_mark_eV": -6.5}, "Tl 6s": {"electrons_per_atom": 1.9, "centre_eV": -2.75, "lower_mark_eV": -4.3, "upper_mark_eV": -0.2}, "Tl 6p": {"electrons_per_atom": 0.8, "centre_eV": null, "lower_mark_eV": null, "upper_mark_eV": -1.5}, "Y 4d": {"electrons_per_atom": 1.6, "centre_eV": null, "lower_mark_eV": null, "upper_mark_eV": -1.7}, "Cl 3p": {"electrons_per_atom": 5.6, "centre_eV": -1.68, "lower_mark_eV": -2.7, "upper_mark_eV": -1.0}}, "shares_within_0.3_eV_of_the_valence_band_top_percent": {"Cl 3p": 60, "Tl 6s": 34, "Y 4d": 2, "the rest": 3}, "shares_within_0.3_eV_of_the_conduction_band_bottom_percent": {"Y 4d": 54, "Tl 6p": 27, "Cl 3p": 5, "the rest": 13}, "shares_of_the_highest_filled_state_percent": {"Cl 3p": 62, "Tl 6s": 35, "the rest": 2}, "shares_of_the_lowest_empty_state_percent": {"Y 4d": 48, "Tl 6p": 34, "Cl 3p": 2, "the rest": 16}}, "structure": {"cell": {"a": 7.576, "b": 8.128, "c": 13.454, "beta": 123.47}, "sites": [["Cs", "4e", 0.2284, 0.0654, 0.7521], ["Tl", "2a", 0, 0, 0], ["Y", "2d", 0.5, 0, 0.5], ["Cl", "4e", 0.177, 0.1728, 0.4666], ["Cl", "4e", 0.2921, 0.7229, 0.4645], ["Cl", "4e", 0.3402, 0.0141, 0.2701]], "relaxed_in": "r²SCAN+rVV10", "starting_structure": "a calculated one from the Alexandria database"}, "ground_state": {"method": "r²SCAN+rVV10", "program": "our DFT code", "energy_above_hull_meV_per_atom": 16, "magnetic_order": "none"}, "notes_on_the_results": {"notes": ["Part of Tl 6p lies far down, among the s bands, which pull its lower mark down to −13.9 eV, and can pull its centre too, which comes out at −4.88 eV, so neither is given as a value.", "Part of Y 4d lies far down, among the s bands, which pull its lower mark down to −13.9 eV, and can pull its centre too, which comes out at −3.79 eV, so neither is given as a value.", "The highest energy at which Cs 5p holds most of the states is −6.48 eV, and the next band begins 2.00 eV above that.", "The remaining notes are on the crystal's structure and ground state.", "Learned potentials relaxed some other structures of this formula and put them higher, and DFT didn't calculate them, so one may still be lower."]}, "run_times": {"this_property": ["Our DFT code, r²SCAN+rVV10 single point with density of states (20 atoms, 36 k-points, 280-point k-mesh for the density of states): 88 s on 16 vCPUs (Intel Xeon)."]}}